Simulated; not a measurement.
{"formula": "UO2Cl2", "space_group": "Pnma", "property": "point defect", "of": {"defect": "N on O's site", "site": ["O", "4c", 0.3334, 0.25, 0.2908]}, "method": {"name": "DD-RSH-CAM supercell at one k-point, with the atoms held where r²SCAN left them after a search in PBEsol, and corrected for its size", "program": "VASP 6.6.1, with our DFT code for the band gap and the permittivities, and pydefect 0.10.1 for the correction", "known_error": "Four deep acceptors' levels were 0.4 to 1.2 eV deeper than measured."}, "notes": ["Only the nearest neighbours are listed, so longer bonds may be left out.", "The remaining notes are on the crystal's structure and ground state.", "Where empty 5f levels set the gap, that in r²SCAN can be far narrower than a hybrid functional's, and we haven't tested it against measurement.", "With spin–orbit coupling a gap in r²SCAN is usually too narrow, so it needn't be nearer the real one than the gap without."], "caution": "Some of these results are doubtful; see the notes after them.", "structure": {"cell": {"a": 5.792, "b": 8.471, "c": 8.79}, "sites": [["U", "4c", 0.0665, 0.25, 0.0699], ["O", "4c", 0.2999, 0.25, 0.9449], ["O", "4c", 0.3334, 0.25, 0.2908], ["Cl", "8d", 0.1824, 0.558, 0.1256]], "relaxed_in": "r²SCAN", "starting_structure": "a measured one from the Crystallography Open Database"}, "values": {"host_band_gap_eV": 5.38, "stable_charges": null, "transition_levels": [{"charges": "+3/+2", "above_valence_band_eV": 0.01, "below_conduction_band_eV": 5.38}, {"charges": "+2/0", "above_valence_band_eV": null, "below_conduction_band_eV": null}, {"charges": "0/-1", "above_valence_band_eV": 1.74, "below_conduction_band_eV": 3.65}]}, "ground_state": {"method": "r²SCAN", "program": "our DFT code", "energy_above_hull_meV_per_atom": 0, "magnetic_order": "none"}, "notes_on_the_results": {"notes": ["Charges from +3 to −1 were calculated, in a supercell of 60 atoms whose images lie 10.3 Å apart. There, at one mean-value k-point, away from Γ, VASP relaxed 19 defect structures with PBEsol, and then, with r²SCAN, the best at each charge that the defect held. A relaxation stops, often at its first step in the second functional, once it is predicted to gain under 4 meV more in the first or 8 meV in the second, and that gain is counted. One that runs out of steps may have up to 50 meV left. The size correction (after Kumagai and Oba) uses a static permittivity of 5.3 to 14.3 by axis. Of two sites it is on the one that is lowest at a charge of −1, by 0.80 eV in PBEsol. Its other charges were started only there, and on another site its levels may differ.", "VASP then ran DD-RSH-CAM on five of the defect's structures and on the perfect cell, with the atoms held. Those are the states that were stable in r²SCAN or might become so, and the hybrid hasn't tested any other charge. The valence-band top is the perfect cell's highest level, moved by r²SCAN's step from its k-point to the true top, and the gap of 5.4 eV is DD-RSH-CAM's by our DFT code. These values leave out spin–orbit coupling, which narrows the ground state's gap by 0.34 eV. DD-RSH-CAM's share of exact exchange falls from 100% at short range to 25% at long range, which is the inverse of the crystal's electronic permittivity, and is half way between at 0.4 Å. Where a band edge is made of f levels, DD-RSH-CAM's gap can be far too wide. In our tests of CeO₂ and ThO₂, whose f shells are empty, it is 5.0 and 7.3 eV, where HSE06 gives 3.6 and 6.1.", "At a charge of +1 it was run only without spin, between two states that have spin. So a lower state there may have been missed, and the level that skips it isn't settled.", "As the Fermi level rises through the gap, the defect's charge seems to go from +3 to +2, then 0, then −1. (+3/+2) lies 0.01 eV above the valence-band top and 5.38 eV below the conduction-band bottom. (+2/0) isn't settled, and came out 1.36 eV above the valence-band top and 4.03 eV below the conduction-band bottom. It takes more than one electron at once (negative U), and there the charge +1 lies 0.62 eV higher. (0/−1) lies 1.74 eV above the valence-band top and 3.65 eV below the conduction-band bottom.", "Counting from the valence-band top, the study from r²SCAN's energies, in HSE06's gap of 3.4 eV, has (+3/+2) at 0.22 eV; (+2/0) at 0.97 eV; (0/−1) at 1.06 eV. That puts (+3/+2) 3.21 eV, (+2/0) 2.47 eV and (0/−1) 2.37 eV below HSE06's conduction-band bottom.", "At a charge of −1, it has 1 U at 1.84 Å, where O had 1 U at 1.82 Å. At a charge of 0, with one unpaired electron and 62% of the atoms' spin on one N, it has 1 U at 1.83 Å, where O had 1 U at 1.82 Å. At a charge of +2, with one unpaired electron and 84% of the atoms' spin on one U, one N and one O, it has 1 O at 1.31 Å, where O had 1 U at 1.82 Å (of which 1 U is now 2.29 Å away), and lies 0.7 Å off the site, and one O atom has moved 1.3 Å towards the defect's site. At a charge of +3, it has 1 O at 1.23 Å, where O had 1 U at 1.82 Å (of which 1 U is now 2.58 Å away), and lies 0.9 Å off the site, and one O atom has moved 1.2 Å towards the defect's site.", "At a charge of 0, DD-RSH-CAM leaves a force of 5.5 eV/Å, net of any in the perfect cell, on an atom, so that state might gain up to some tenths of an eV by relaxing.", "Much of the conduction-band bottom lies on U, whose 5f levels r²SCAN misplaces, so the defect's levels are less sure than usual. That near the valence-band top, and at so high a charge, (+3/+2) may not lie in the gap at all, given the error of the correction for the cell's size.", "In the study in r²SCAN, the last hole at a charge of +3 is bound hardly more deeply, if at all, than one that traps itself in the perfect crystal, which gains 0.79 eV with its self-interaction avoided. So it may belong or pass to the host, and that charge may not be stable."]}, "run_times": {"this_property": ["Our DFT code, r²SCAN DFPT permittivity and Born charges with their ground state (20 atoms, 54 k-points, 96-point k-mesh for the field's response in a reduced basis): 7.9 min on 16 vCPUs (AMD EPYC).", "Our DFT code, RPA@r²SCAN dielectric matrix at one q-point with its ground state (20 atoms, 2 k-points, 1,799 empty bands, 150 eV screening cutoff): 87 s on 16 vCPUs (Intel Xeon).", "Our DFT code, DD-RSH-CAM single point (20 atoms, 36 k-points): 3.5 min on 16 vCPUs (Intel Xeon).", "Our DFT code, DD-RSH-CAM's screened stand-in single point with band energies (20 atoms, 36 k-points, bands at 3 k-points): 4.8 min on 16 vCPUs (Intel Xeon).", "Our DFT code, r²SCAN single point (20 atoms, 24 k-points): 41 s on 4 vCPUs (AMD EPYC).", "Our DFT code, HSE06 single point with band energies (20 atoms, 36 k-points, bands at 3 k-points): 5.5 min on 16 vCPUs (Intel Xeon).", "Our DFT code, r²SCAN single point with band energies (20 atoms, 54 k-points, bands at 4 k-points): 10 s on 4 vCPUs (AMD EPYC).", "Our DFT code, r²SCAN DFPT Γ-point phonons, permittivity and Born charges with their ground state (20 atoms, 54 k-points, 96-point k-mesh for the field's response in a reduced basis): 18 min on 16 vCPUs (Intel Xeon).", "pydefect, finite-size charge corrections, 24 runs: 2 to 3 s each on 4 vCPUs, summing to 59 s.", "Its runs, timed or not, include those on the perfect crystal, and the semilocal search for the defect's structures."]}}